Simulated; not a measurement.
{"formula": "Ti2(PO4)2(SO4)", "space_group": "Cc", "property": "orbital make-up of the electronic states", "method": {"name": "r²SCAN, with Löwdin's projections of the states", "program": "our DFT code", "known_error": "In our tests on 61 crystals, our DFT code and VASP agreed within 0.05 eV on a centre and 1 point on a share nine times in ten, but another choice of orbitals often changes a share by 10 to 60% of itself, and typically moves a centre by 0.1 eV, or by 0.3 for an early metal's d and 0.7 for a metal's p."}, "notes": ["Our DFT code projects the states on free atoms' orbitals, made orthogonal by Löwdin's method, and our own script averages over energy, so counts and shares are approximate.", "A shell's centre is the mean energy of the middle 80% of its filled states, over all its element's atoms, and its marks are the means around their 10% and 90% points. Its count includes its share of the bonds, so a formally empty shell has one too.", "What a shell has below the lowest energy that is counted, as in the 2s bands of N, O and F, is left out, so its count can be short.", "Energies are from the valence-band top, and states are counted down to −12 eV. A shell may have gaps between its marks, so its centre is a mean and needn't be a level. Weight in a distant band can pull a mark far out, and the centre too.", "The shares of the highest filled and the lowest empty state are means over any states that are degenerate with them. Those within 0.3 eV can differ, since a flatter band nearby can outweigh that state.", "The rest of the states lies in shells that aren't named, such as most elements' outer s, or in no orbital, as between the atoms. Most metals' empty p shells aren't projected on, so their neighbours' counts and shares take in part of that weight.", "The remaining notes are on the crystal's structure and ground state.", "In a wide-gap oxide of Ti, V, Nb, Ta, Mo or W, the gap in r²SCAN is typically 0 to 15% below the measured edge of absorption, by our tests."], "structure": {"cell": {"a": 14.789, "b": 8.528, "c": 8.81, "beta": 124.61}, "sites": [["Ti", "4a", 0, 0.2379, 0], ["Ti", "4a", 0.2217, 0.2526, 0.6522], ["P", "4a", 0.1106, 0.0309, 0.8253], ["P", "4a", 0.2507, 0.3929, 0.3306], ["S", "4a", 0.4645, 0.1032, 0.8201], ["O", "4a", 0.0404, 0.1354, 0.8626], ["O", "4a", 0.0285, 0.0678, 0.1553], ["O", "4a", 0.065, 0.3267, 0.4776], ["O", "4a", 0.1443, 0.3214, 0.169], ["O", "4a", 0.1859, 0.0738, 0.4898], ["O", "4a", 0.1778, 0.1346, 0.7841], ["O", "4a", 0.2603, 0.3678, 0.5113], ["O", "4a", 0.2504, 0.4298, 0.8008], ["O", "4a", 0.3486, 0.3174, 0.3429], ["O", "4a", 0.3726, 0.1761, 0.8177], ["O", "4a", 0.4625, 0.0664, 0.3444], ["O", "4a", 0.4525, 0.1305, 0.646]], "relaxed_in": "r²SCAN", "starting_structure": "a calculated one from the Materials Project"}, "values": {"filled_shells": {"Ti 3d": {"electrons_per_atom": 1.9, "centre_eV": -4.03, "lower_mark_eV": -7.7, "upper_mark_eV": -1.3}, "P 3p": {"electrons_per_atom": 1.0, "centre_eV": -5.15, "lower_mark_eV": -6.2, "upper_mark_eV": -2.2}, "S 3p": {"electrons_per_atom": 1.2, "centre_eV": -6.71, "lower_mark_eV": -7.5, "upper_mark_eV": -3.3}, "O 2p": {"electrons_per_atom": 4.9, "centre_eV": -3.01, "lower_mark_eV": -6.9, "upper_mark_eV": -0.5}}, "shares_within_0.3_eV_of_the_valence_band_top_percent": {"O 2p": 98, "Ti 3d": 1, "the rest": 1}, "shares_within_0.3_eV_of_the_conduction_band_bottom_percent": {"Ti 3d": 81, "O 2p": 12, "P 3p": 2, "S 3p": 1, "the rest": 3}, "shares_of_the_highest_filled_state_percent": {"O 2p": 99, "Ti 3d": 1, "the rest": 1}, "shares_of_the_lowest_empty_state_percent": {"Ti 3d": 83, "O 2p": 10, "P 3p": 3, "S 3p": 1, "the rest": 4}}, "ground_state": {"method": "r²SCAN", "program": "our DFT code", "energy_above_hull_meV_per_atom": 0, "magnetic_order": "none"}, "run_times": {"this_property": ["Our DFT code, r²SCAN single point with density of states (34 atoms, 4×4×4 k-mesh, 8×8×8 k-mesh for the density of states): 2.7 min on 16 vCPUs (AMD EPYC)."]}}